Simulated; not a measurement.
{"formula": "Co2RuGaC", "space_group": "P4/mmm", "property": "magnetic moments under pressure", "method": {"name": "r²SCAN, from cells of slightly less and more volume with the shape and atoms relaxed, at 0 K", "program": "dft", "known_error": "In our tests of r²SCAN on three strongly magnetic metals, the net moment's fall with pressure was within 12% of the measured one in two of them, but three times too small in YFe₂, and in 29 crystals whose d ln m/d ln V was 1 or more, another meta-GGA found no magnetic order in half, and typically differed by a factor of two in the rest."}, "notes": ["The remaining notes are on the crystal's structure and ground state.", "r²SCAN puts the magnetic metals Cr, Fe and Co too low in energy beside many of their compounds, so one that has been made can seem unstable, most of all where that element is among its competing phases.", "r²SCAN can give a metal moments that are too large, or that the real one lacks, and can choose the wrong order."], "values": {"log_moment_slope_with_log_volume": 2.32, "hydrostatic_bulk_modulus_GPa": 224}, "structure": {"cell": {"a": 3.75, "c": 3.984}, "sites": [["Co", "2e", 0, 0.5, 0.5], ["Ru", "1a", 0, 0, 0], ["Ga", "1c", 0.5, 0.5, 0], ["C", "1b", 0, 0, 0.5]], "relaxed_in": "r²SCAN", "starting_structure": "a calculated one from the Alexandria database"}, "ground_state": {"method": "r²SCAN", "program": "dft", "energy_above_hull_meV_per_atom": 134, "magnetic_order": "antiferromagnetic"}, "notes_on_the_results": {"notes": ["With 2% less and more volume (steps of 0.02 in ln V), and the shape and atoms relaxed, in the same magnetic order, the pressure changes by +4.70 and −4.27 GPa, which is a bulk modulus of 224 GPa. Each 1% of volume changes a by 0.35% and c by 0.30%.", "The integral of the spin density's size, which is 0.52 μB per atom, changes by −4.62% when squeezed and by +4.64% when stretched, so d ln m/d ln V is 2.32."]}, "run_times": {"this_property": ["r²SCAN relaxation in a fixed cell, 5 runs (10 atoms, 784 k-points, spin-polarised, 1 step): 11 to 27 s each on 16 vCPUs, summing to 99 s."]}}